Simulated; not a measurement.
{"formula": "Sr2GdRuO6", "space_group": "C2/m", "property": "magnetic ground state among collinear orders", "method": {"name": "r²SCAN", "program": "dft", "known_error": "On compounds whose moments are Gd's in our tests, it told rightly whether a magnet has a net moment or is an antiferromagnet in 74 of 88, and gave a net moment to 14 of the 68 antiferromagnets. Its competing phases and elements may have used one too. Put on one zero, their energies agreed within 0.13 meV per atom in nine of ten, but about one magnetic run in fifty ended in another state."}, "notes": ["The moments are spins alone, and a site's is that within a sphere whose radius is about 0.4 of its atom's shortest bond. That holds only a third to three quarters of a 4d or 5d ion's spin.", "A label such as O1 counts that element's sites, in the structure's order.", "A real form can lie above another if it is made at high pressure or temperature. DFT can also misrank two forms, as r²SCAN puts rutile above anatase, and hcp Co above bcc."], "caution": "Some of these results are doubtful; see the notes after them.", "values": {"magnetic_order": "antiferromagnetic", "kind_of_order_is_decided_in_this_method": true, "net_moment_μB_per_formula_unit": 0.0, "site_moments_μB": {"Gd": [6.81, -6.81], "Ru": [1.6, -1.6], "O1": [0.11, -0.11], "O2": [0.1, -0.1]}, "list_of_orders": [{"order": "the ground state's order (spins opposed in half of the Ru–Ru pairs at 5.77 Å, all at 5.80 Å, 2/3 at 5.87 Å, all of the Gd–Ru pairs at 4.10 Å and half at 4.13 Å)", "energy_meV_per_magnetic_atom": -38}, {"order": "spins opposed in all of the Ru–Ru pairs at 5.77 Å, none at 5.80 Å, 2/3 at 5.87 Å, none of the Gd–Ru pairs at 4.10 Å and all at 4.13 Å", "energy_meV_per_magnetic_atom": -37}, {"order": "spins opposed in half of the Ru–Ru pairs at 5.77 Å, all at 5.80 Å, 1/3 at 5.87 Å, half of the Gd–Ru pairs at 4.10 Å and half at 4.13 Å", "energy_meV_per_magnetic_atom": -31}, {"order": "Gd opposed to Ru (spins opposed in none of the Ru–Ru pairs at 5.77 Å, none at 5.80 Å, none at 5.87 Å, all of the Gd–Ru pairs at 4.10 Å and all at 4.13 Å)", "energy_meV_per_magnetic_atom": -31}, {"order": "parallel spins", "energy_meV_per_magnetic_atom": 0}]}, "structure": {"cell": {"a": 9.981, "b": 5.8, "c": 5.873, "beta": 124.83}, "sites": [["Sr", "4i", 0.2463, 0, 0.7342], ["Gd", "2a", 0, 0, 0], ["Ru", "2d", 0, 0.5, 0.5], ["O", "4i", 0.27, 0, 0.1867], ["O", "8j", 0.0468, 0.2642, 0.317]], "relaxed_in": "r²SCAN", "starting_structure": "a calculated one from the Materials Project"}, "ground_state": {"method": "r²SCAN", "program": "dft", "energy_above_hull_meV_per_atom": 6}, "notes_on_the_results": {"notes": ["By their coarse meshes of k-points, the list's energies can be several meV off.", "The crystal lies 6 meV per atom above another structure of this formula, one from the Materials Project in space group P2_1/c.", "Ru spins are opposed in half of the Ru–Ru pairs at 5.77 Å and in all at 5.80 Å. Gd spins are opposed in half of the Gd–Gd pairs at 5.77 Å and in all at 5.80 Å. The spins form alternating (111) layers, 2.9 Å apart.", "This is the lowest state found from nine collinear starts. The list's distances and energies, per Gd or Ru atom, are from rougher runs with fewer k-points, on the structure relaxed from parallel spins. With the two compared states relaxed and with the full k-points, this state lies 39 meV per Gd or Ru atom below parallel spins. The list leaves out further states, from −28 up.", "Without a U, the gap in r²SCAN of a compound with moments on an open d shell can be several times too narrow.", "The ground state leaves out spin–orbit coupling, which is strong on Ru, and can change or remove the moments, and with them the order and any gap."]}}